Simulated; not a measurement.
{"formula": "CsCd2MnBr8", "space_group": "P-1", "property": "refractive index and optical absorption", "method": {"name": "r²SCAN+U+rVV10 by independent particles, moved to HSE06's gap, without excitons, local fields, phonons or spin–orbit coupling", "program": "dft", "known_error": "We have no test on magnets, and in our tests on 54 other crystals with direct gaps over 1.2 eV, it missed the refractive index measured below the gap by 3% on average."}, "notes": ["HSE06 can hold up moments and open a false gap in a compound that is really a metal, as many with one d electron or a mixed valence are.", "The onsets share the error of HSE06's gap. We have no test on such magnets, and in our tests on 44 magnetic insulators of 3d metals HSE06 missed the measured gap by 0.7 eV on average.", "The remaining notes are on the crystal's structure and ground state.", "In our tests on five chlorides and bromides, the gap in r²SCAN with a U was up to 1.5 eV too narrow.", "r²SCAN+U+rVV10 can choose the wrong magnetic order, or give one to a crystal that really has none."], "caution": "Some of these results are doubtful; see the notes after them.", "values": {"refractive_index_at_long_wavelengths": 2.23, "electronic_permittivity": 4.97, "refractive_index_at_589_nm": 1.65, "refractive_index_at_589_nm_by_polarisation": {"at 43° from c": 1.17, "at 20° from b": 1.87, "at 32° from a": 1.98}, "birefringence_at_long_wavelengths": 0.553, "birefringence_at_589_nm": 0.805, "abbe_number": null, "onset_of_direct_absorption_at_1_per_μm_eV": 0.99, "onset_above_band_gap_eV": 0.06, "onset_of_direct_absorption_at_10_per_μm_eV": 1.59, "direct_absorption_at_589_nm_per_μm": 13, "efficiency_of_an_ideal_solar_cell_0.5_μm_thick_by_direct_absorption_percent": 28.6}, "structure": {"cell": {"a": 7.258, "b": 6.646, "c": 9.478, "alpha": 74.44, "beta": 82.74, "gamma": 60}, "sites": [["Cs", "1a", 0, 0, 0], ["Cd", "2i", 0.4571, 0.2903, 0.3368], ["Mn", "1b", 0, 0, 0.5], ["Br", "2i", 0.1707, 0.6731, 0.72], ["Br", "2i", 0.2285, 0.1937, 0.5651], ["Br", "2i", 0.2998, 0.7684, 0.344], ["Br", "2i", 0.344, 0.3163, 0.0855]], "relaxed_in": "r²SCAN+U+rVV10 (U = 1.7 eV on Mn)", "starting_structure": "a calculated one from the Alexandria database"}, "ground_state": {"method": "r²SCAN+U+rVV10", "program": "dft", "energy_above_hull_meV_per_atom": 93, "magnetic_order": "antiferromagnetic", "kind_of_order_is_decided_in_this_method": false}, "notes_on_the_results": {"notes": ["Every transition is moved up by 0.64 eV, which makes the least direct gap 0.99 eV, as in HSE06. The band gap in HSE06 is 0.94 eV, and without phonons nothing is absorbed between the two.", "The transition across r²SCAN+U+rVV10's least direct gap is weak: its Kane energy 2|p|²/m is 0.03 eV, as a mean over polarisations. No transition at that point up to 3.0 eV higher has a mean Kane energy of 1 eV.", "Some polarisation reaches 1 per μm at 0.99 eV, and at 1.35 eV all of them do, a spread of 0.36 eV. The first polarisation lies at 38° from c and the last at 14° from b, 78° apart.", "Up to 8 eV, the mean ε₂, smoothed by 0.1 eV, has peaks of 3.3 at 1.8 eV and 2.5 at 5.1 eV.", "Light of 589 nm lies above the direct gap, so the index there is the real part of a complex one, which we haven't tested and which can change fast with the wavelength. The mean index doesn't rise from 656 nm to 486, where it is 1.88 and 1.78, so it has no Abbe number.", "Sunlight (AM1.5G) offers 51.5 mA/cm² above the band gap of 0.94 eV, of which a film 500 nm thick on a mirror, with no reflection at its front, absorbs 47.9 by direct transitions. With only the radiative loss of a perfect absorber with that gap, a film's efficiency would be 28.6%. That is as uncertain as the absorption near the edge.", "The shift exceeds the gap that it corrects, so the strength of the absorption near the edge is uncertain. Where that absorption is strong, the index is uncertain too, even at long wavelengths. In a magnet one shift for all transitions is crude, and those within an ion's own shell, which colour many such crystals, are missing.", "The remaining notes are on the crystal's structure and ground state.", "The crystal's relaxation moved far from the starting structure.", "The magnetic order is undecided, since the lowest states are too close to rank with confidence."]}, "run_times": {"this_property": ["HSE06 single point with band energies, 2 runs (24 atoms, 12 k-points, bands at 6 k-points, spin-polarised): 29 to 30 s each on 32 vCPUs (AMD EPYC).", "PBEsol+U single point, 2 runs (24 atoms, 4 k-points, spin-polarised): 6 to 7 s each on 4 vCPUs (AMD EPYC).", "PBEsol+U search for the lowest filling of the orbitals (24 atoms, 4 k-points, spin-polarised, light settings): 10 s on 4 vCPUs (AMD EPYC).", "r²SCAN+U+rVV10 single point with independent-particle optics (24 atoms, 60 k-points, 30-point k-mesh for the optics, 262 bands, k·p interpolation between the k-points, spin-polarised): 2.9 min on 16 vCPUs (Intel Xeon).", "r²SCAN+U+rVV10 single point with independent-particle optics (24 atoms, 60 k-points, 1 k-point for the optics, 42 empty bands, spin-polarised): 2.0 min on 16 vCPUs (Intel Xeon).", "Together these used 1.9 vCPU-hours."]}}